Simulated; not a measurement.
{"material": "I4₁md NbP(001) on P6₃/mmc Co(10-11)", "family": "joints between two conductors", "design": {"substrate": "Co", "film": "NbP", "fit": 1}, "method": "One abrupt interface between two stoichiometric slabs in vacuum, at 0 K, with the film strained to the substrate. Indices are on the axes of each space group's standard setting. Each crystal was relaxed beforehand in r²SCAN+rVV10 in VASP. The learned potential PET-MAD ranked its faces and endings, and with D3 chose the arrangement, and but for magnetic metals and some other magnets set the film's thinning and inner displacements and each slab's far face, which DFT holds as they are. On earlier builds of our DFT code (PAW, 480 eV, dipole correction), r²SCAN+rVV10 first relaxed up to 6 Å on each side of the interface, and the same atoms of each slab alone, for up to three pairs of endings. The reported pair is the one that then had the highest work of separation less the cost of its two cuts, which is the potential's less what the bare slabs gain in DFT. The (001) of NbP is cut with its metal outermost. Wherever its bare slab's outer plane isn't yet wholly of P, the method starts that slab again with its outer bilayer slid and turned over, so that each Nb lies over an atom of P in the next bilayer, and each P over one of Nb. The film is then joined to the substrate again. PET-MAD, with D3, tries 48 placings of the two relaxed slabs as rigid bodies, and r²SCAN+rVV10 relaxes the best. That cell ends 0.83 J/m² below the first, so it's reported, and its positions from the learned potential are that placing's. In the reported joined cell, NbP's outer plane is wholly of P. The other bare slab is the search's own, and may not be its lowest.", "check_against_measurements": {"summary": "The works were compared with published values for 30 pairs. The 6 pairs of solid elements, whose values rest on estimated surface energies, were 0.27 J/m² off (root mean square), but the 24 of a metal on a carbide, nitride or boride, mostly measured as liquid drops and then raised by 28% (the median by which the solid metals' calculated surface energies exceed their liquids' measured surface tensions), were 1.3 J/m² too high on average, and their differences hardly beat predicting none (1.15 against 1.26 J/m²). The work functions of 41 faces, nearly all of elements, were 0.31 eV off, and 0.11 eV too low on average. Works between other compounds, and the distance, are unchecked. About a fifth of the library was added after this comparison: most of its magnets, ordered alloys and semimetals, every crystal of over 24 atoms, and those with Pr, Nd or a noble gas.", "properties": {"work of separation": {"bar": "missed, with an error in a change of 1.18 J/m², against a bar of 0.45 and 1.44 for predicting no change", "least_change_taken_as_resolved": "1.45 J/m²"}, "contact potential": {"bar": "missed, with an error in a change of 0.41 eV, against a bar of 0.30 and 0.82 for predicting no change", "least_change_taken_as_resolved": "0.45 eV"}}}, "warnings": ["Nothing tests how far the two crystals would react in time, or whether this interface could be grown. Other faces, endings or oxygen contents can give very different values."], "caution": "Some of these results are doubtful; see the notes after them.", "substrate": {"formula": "Co", "space_group": "P6_3/mmc", "lattice_lengths_A": [2.466, 2.466, 4.003], "face": "(10-11)", "cells_in_the_ending": 1, "outer_planes_before_relaxing": "Co, Co at 0.3 Å, Co at 1.9 Å, Co at 2.2 Å", "bare_work_function_eV": 4.75}, "film": {"formula": "NbP", "space_group": "I4_1md", "lattice_lengths_A": [3.334, 3.334, 11.399], "face": "(001)", "cells_in_the_ending": 1, "outer_planes_before_relaxing": "Nb, P at 0.9 Å, Nb at 2.8 Å", "on_the_relaxed_bare_face": "each element's outermost atom lies at a depth of 0.0 Å for P and 0.8 Å for Nb", "note": "The lattice lengths are the unstrained crystal's, and the bare levels the strained film's.", "bare_work_function_eV": 4.56}, "fit": "3 cells of NbP(001) on 3 of Co(10-11), with [1-10] along [2-1-1-3], in 33.6 Å² and 72 atoms; the film is strained by +3.3% and −2.6% in the plane and −0.2% along its normal", "values": {"work_of_separation_J_per_m2": 3.69, "shortest_distance_across_A": 2.19, "contact_potential_eV": -0.2}, "standard_errors": {}, "definitions": {"work_of_separation_J_per_m2": "The energy to part the interface into two relaxed slabs, with the film still strained.", "shortest_distance_across_A": "The shortest distance between an atom of the substrate and one of the film.", "contact_potential_eV": "The film's work function less the substrate's, on the bare faces that join."}, "search": ["the learned potential PET-MAD, with D3's dispersion, relaxed 32 placings, and has a work of separation of 5.12 J/m² for the first joined cell, against its own bare slabs", "Co ends, before relaxing and in one cell of its face, in Co, Co at 0.3 Å, Co at 1.9 Å, Co at 2.2 Å", "NbP ends, before relaxing and in one cell of its face, in Nb, P at 0.9 Å, Nb at 2.8 Å", "the potential has no spin, and was given Ni in place of Co", "in the search, ferromagnetic Co kept its bulk's structure throughout"], "other_endings": [], "bonding": "shortest distance across 2.19 Å (P–Co, the film's atom first); contacts within 1.17 times their covalent radii and 0.7 Å of both atoms' shortest: P–Co 29.8 per nm² at 2.19–2.57 Å, Nb–Co 17.9 per nm² at 2.78–2.95 Å", "structure": {"cell_A": [[1.233, 4.537, 0.0], [-7.399, 0.0, 0.0], [0.0, 0.0, 38.4]], "symbols": "Co Co Co Co Co Co Co Co Co Co Co Co Co Co Co Co Co Co Co Co Co Co Co Co Co Co Co Co Co Co Co Co Co Co Co Co Co Co Co Co Co Co P Nb P Nb P Nb P Nb P Nb P Nb P Nb P Nb P Nb P Nb P Nb P Nb P Nb P Nb P Nb", "substrate_atoms": 42, "positions_from_the_learned_potential_A": [[-3.7, 3.59, 6.57], [-4.93, 1.49, 6.89], [-3.7, 0.06, 8.46], [-3.7, 2.49, 8.77], [-4.93, 1.06, 10.34], [-4.93, 3.5, 10.65], [-3.7, 2.07, 12.22], [-3.7, 4.5, 12.54], [-4.93, 3.09, 14.11], [-3.7, 0.96, 14.43], [-3.7, 4.09, 16.01], [-4.94, 1.96, 16.3], [-3.7, 0.6, 17.88], [-3.7, 2.96, 18.17], [-1.23, 3.59, 6.57], [-2.47, 1.49, 6.89], [-1.23, 0.06, 8.46], [-1.23, 2.49, 8.77], [-2.47, 1.06, 10.34], [-2.47, 3.5, 10.65], [-1.23, 2.07, 12.22], [-1.23, 4.5, 12.54], [-2.47, 3.09, 14.11], [-1.24, 0.96, 14.43], [-1.23, 4.09, 16.01], [-2.47, 1.96, 16.3], [-1.24, 0.6, 17.88], [-1.23, 2.96, 18.17], [-6.17, 3.59, 6.57], [-0.0, 1.49, 6.89], [-6.17, 0.06, 8.46], [-6.17, 2.49, 8.77], [-0.0, 1.06, 10.34], [-0.0, 3.5, 10.65], [-6.17, 2.07, 12.22], [-6.17, 4.5, 12.54], [0.0, 3.09, 14.11], [-6.17, 0.96, 14.43], [-6.17, 4.09, 16.01], [-0.01, 1.96, 16.3], [-6.17, 0.6, 17.88], [-6.16, 2.96, 18.17], [-3.29, 4.0, 31.83], [-3.9, 1.73, 30.96], [-2.47, 2.48, 29.01], [-3.09, 0.21, 28.04], [-3.91, 1.73, 26.17], [-3.3, 3.99, 25.24], [-4.74, 3.24, 23.32], [-5.35, 0.97, 22.46], [-2.48, 2.48, 19.76], [-3.09, 0.21, 20.59], [-1.64, 0.97, 31.83], [-1.03, 3.24, 30.96], [0.41, 3.99, 29.01], [-0.21, 1.73, 28.04], [-1.03, 3.24, 26.17], [-1.65, 0.97, 25.24], [-3.09, 0.21, 23.32], [-2.47, 2.48, 22.46], [-5.35, 0.97, 19.76], [-4.74, 3.24, 20.59], [-6.17, 2.48, 31.83], [-6.78, 0.22, 30.96], [-5.35, 0.97, 29.01], [-4.73, 3.24, 28.04], [-6.79, 0.21, 26.17], [-6.17, 2.48, 25.24], [-0.21, 1.73, 23.32], [0.4, 3.99, 22.46], [0.4, 3.99, 19.76], [-0.21, 1.73, 20.59]], "relaxed_positions_A": [[-3.7, 3.59, 6.57], [-4.93, 1.49, 6.89], [-3.7, 0.06, 8.46], [-3.7, 2.49, 8.77], [-4.93, 1.06, 10.34], [-4.93, 3.5, 10.65], [-3.7, 2.07, 12.22], [-3.7, 4.5, 12.54], [-4.95, 3.08, 14.1], [-3.7, 0.97, 14.4], [-3.76, 4.16, 15.95], [-4.93, 2.0, 16.23], [-3.79, 0.8, 17.93], [-3.52, 3.18, 18.06], [-1.23, 3.59, 6.57], [-2.47, 1.49, 6.89], [-1.23, 0.06, 8.46], [-1.23, 2.49, 8.77], [-2.47, 1.06, 10.34], [-2.47, 3.5, 10.65], [-1.23, 2.07, 12.22], [-1.23, 4.5, 12.54], [-2.48, 3.11, 14.11], [-1.25, 0.95, 14.44], [-1.29, 4.2, 16.07], [-2.43, 2.05, 16.27], [-1.34, 0.85, 18.03], [-1.02, 3.2, 18.24], [-6.17, 3.59, 6.57], [0.0, 1.49, 6.89], [-6.17, 0.06, 8.46], [-6.17, 2.49, 8.77], [0.0, 1.06, 10.34], [0.0, 3.5, 10.65], [-6.17, 2.07, 12.22], [-6.17, 4.5, 12.54], [-0.03, 3.09, 14.14], [-6.22, 0.97, 14.41], [-6.25, 4.08, 16.07], [0.0, 1.97, 16.33], [-6.37, 0.32, 17.96], [-5.91, 2.58, 18.26], [-3.16, 3.96, 31.83], [-3.77, 1.69, 30.96], [-2.34, 2.44, 29.01], [-2.95, 0.18, 28.04], [-3.78, 1.69, 26.17], [-3.16, 3.96, 25.24], [-4.6, 3.21, 23.32], [-5.22, 0.94, 22.46], [-2.35, 2.33, 19.74], [-2.95, 0.11, 20.59], [-1.51, 0.93, 31.83], [-0.89, 3.2, 30.96], [0.54, 3.96, 29.01], [-0.08, 1.69, 28.04], [-0.9, 3.2, 26.17], [-1.52, 0.93, 25.24], [-2.96, 0.17, 23.31], [-2.34, 2.43, 22.45], [-5.16, 0.94, 19.76], [-4.59, 3.23, 20.63], [-6.04, 2.44, 31.83], [-6.65, 0.18, 30.96], [-5.21, 0.93, 29.01], [-4.6, 3.2, 28.04], [-6.66, 0.18, 26.17], [-6.04, 2.44, 25.24], [-0.08, 1.68, 23.31], [0.53, 3.96, 22.44], [0.57, 3.98, 19.69], [-0.05, 1.68, 20.55]], "largest_force_eV_per_A": 0.045}, "notes_on_the_results": {"warnings": ["The joined cell has rearranged, moving an atom of Nb in NbP by 2.0 Å, and another search could end elsewhere.", "Alone, the slab of NbP has rearranged, moving an atom of Nb by 2.0 Å, much as in the joined cell. Its bare levels are that slab's, and the work is measured against it.", "The new slab is one more start, and not a search of the face's reconstructions, and the second joined cell is one more placing. A lower joined cell would have a higher work, and could have another line-up and dipole. The comparison with measurements had each search's own bare slabs and joined cell, so it doesn't test a work that is found this way."]}, "run_times": ["structure search with the learned potential PET-MAD and D3 (72 atoms): 81 s on 16 vCPUs (AMD EPYC).", "r²SCAN+rVV10 relaxation of a slab in our DFT code, 3 runs (30 to 72 atoms): 37 to 346 s each on 16 vCPUs (AMD EPYC, Intel Xeon).", "r²SCAN+rVV10 single point of a slab in our DFT code (72 atoms): 379 s on 60 vCPUs (Intel Xeon).", "r²SCAN+rVV10 single point of a slab in our DFT code, 2 runs (30 to 42 atoms): 36 to 218 s each on 16 vCPUs (AMD EPYC, Intel Xeon).", "r²SCAN+rVV10 single point of a slab in our DFT code, with no result as it stopped with an error, 2 runs: 404 to 457 s each on 16 vCPUs (AMD EPYC).", "r²SCAN+rVV10 single point of a slab, with spin, in our DFT code, 2 runs (72 atoms): 347 to 537 s each on 32 vCPUs (AMD EPYC, Intel Xeon).", "r²SCAN+rVV10 single point of a slab, with spin, in our DFT code (42 atoms): 97 s on 16 vCPUs (AMD EPYC).", "r²SCAN+rVV10 single point of a slab in our DFT code, 2 runs (30 atoms): 38 to 39 s each on 8 vCPUs (AMD EPYC).", "r²SCAN+rVV10 relaxation of a slab in our DFT code (30 atoms): 42 s on 8 vCPUs (AMD EPYC).", "search of a film's placings with the learned potential PET-MAD and D3 (72 atoms): 48 s on 16 vCPUs (Intel Xeon).", "r²SCAN+rVV10 relaxation of a slab in our DFT code (72 atoms): 670 s on 16 vCPUs (AMD EPYC)."]}